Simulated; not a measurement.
{"formula": "CaPt6B4", "space_group": "P-3m1", "property": "Bader charges", "method": {"name": "r²SCAN, with Bader's analysis of the density", "program": "our DFT code", "known_error": "In our tests on over 100 crystals, our DFT code's and VASP's mean charges of an element differed by 0.01 e in the median, and by about 0.3 e at most, in perchlorates, where our DFT code's match a calculation with all the electrons."}, "notes": ["A Bader charge is not an oxidation state: in a salt it's usually smaller, and in an alloy it also counts how the atoms share the space.", "Our own script averages the atoms' charges, and gives any maximum of the density on a bond between two like atoms of a non-metal or metalloid to those atoms.", "Electrons between the atoms, as in an electride, count as an atom's unless the density has a maximum there.", "The values leave out spin–orbit coupling."], "values": {"mean_charges_e": {"Ca": 1.57, "Pt": -0.46, "B": 0.29}, "mean_basin_volumes_Å3": {"Ca": 15.3, "Pt": 21.4, "B": 6.6}}, "structure": {"cell": {"a": 6.09, "c": 5.302}, "sites": [["Ca", "1a", 0, 0, 0], ["Pt", "6i", 0.4833, 0.5167, 0.2504], ["B", "2d", "1/3", "2/3", 0.5694], ["B", "2d", "1/3", "2/3", 0.9283]], "relaxed_in": "r²SCAN", "starting_structure": "a calculated one from the Materials Project"}, "ground_state": {"method": "r²SCAN", "program": "our DFT code", "energy_above_hull_meV_per_atom": 84, "magnetic_order": "none"}, "run_times": {"this_property": ["Our DFT code, r²SCAN single point with Bader charges (11 atoms, 640 k-points): 45 s on 4 vCPUs (Intel Xeon)."]}}